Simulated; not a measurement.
{"formula": "BaInAs", "space_group": "Pnma", "property": "relaxed structure and formation energy", "method": {"name": "r²SCAN+rVV10", "program": "dft"}, "notes": ["A learned potential took the relaxation's first steps, and DFT finished it. No distortion of lower symmetry was looked for, except any that an order of spins or orbitals brings, so the crystal may be unstable against one.", "The hull is built from a list of measured and predicted phases of these elements, in the same method. Most of those were relaxed by a learned potential and then loosely by DFT, which in a few left the potential's cell as it was.", "The states at the Fermi level are averaged over about 0.1 eV.", "The formation energy is relative to bcc Ba, fcc In and grey As.", "Our list of phases has no other structure of this formula, so none was compared."], "structure": {"cell": {"a": 7.855, "b": 5.062, "c": 9.541}, "sites": [["Ba", "4c", 0.1338, 0.25, 0.1631], ["In", "4c", 0.4924, 0.25, 0.9243], ["As", "4c", 0.1558, 0.25, 0.8237]], "relaxed_in": "r²SCAN+rVV10", "before_relaxation": {"source": "a calculated one from the Open Quantum Materials Database", "space_group": "Pnma", "cell": {"a": 7.977, "b": 5.089, "c": 9.742}, "sites": [["Ba", "4c", 0.134, 0.25, 0.16], ["In", "4c", 0.4904, 0.25, 0.923], ["As", "4c", 0.1561, 0.25, 0.8224]]}}, "values": {"formation_energy_eV_per_atom": -1.016, "energy_above_hull_meV_per_atom": 0, "cohesive_energy_eV_per_atom": 3.66, "band_gap_eV": 0.0, "states_at_fermi_level_per_eV_per_atom": 0.08, "unenhanced_sommerfeld_coefficient_mJ_per_K2_per_mol_of_atoms": 0.18, "density_g_per_cm3": 5.73, "volume_Å3_per_atom": 31.61, "magnetic_order": "none", "dimensions_of_bonding": 3, "is_polar": false, "nearest_neighbours_Å": {"In–As": 2.69, "Ba–As": 3.24}, "neighbours": {"Ba": "5 As (1 at 3.24, 2 at 3.39 and 2 at 3.40 Å) [distorted BaAs₅ square pyramid]", "In": "2 As at 2.69 and 2.81 Å and 2 In at 2.92 Å", "As": "2 In at 2.69 and 2.81 Å (138° apart) and 5 Ba (1 at 3.24, 2 at 3.39 and 2 at 3.40 Å)"}, "shortest_distances_of_other_pairs_Å": {"Ba–In": 3.62}, "lowest_mixture_of_other_formulas": [{"formula": "Ba3In2As4", "space_group": "C2/c", "share_of_atoms": 0.429, "formation_energy_eV_per_atom": -1.081, "structure_is_by_analogy": true}, {"formula": "Ba3InAs3", "space_group": "Pnma", "share_of_atoms": 0.333, "formation_energy_eV_per_atom": -1.234, "structure_is_from": "the Materials Project"}, {"formula": "BaIn4", "space_group": "I4/mmm", "share_of_atoms": 0.238, "formation_energy_eV_per_atom": -0.516, "structure_is_from": "the Materials Project"}], "energy_above_that_mixture_meV_per_atom": -19}, "notes_on_the_results": {"notes": ["Through its 5 As, Ba shares edges with 6 Ba, and corners with 8 Ba (Ba–As–Ba 119 to 154°). That count leaves out In.", "The relaxed crystal is itself among the listed phases, one from OQMD.", "No moments survive from a start with parallel spins.", "It has no gap, as the valence and conduction bands overlap, by at least 0.33 eV."], "on_the_method": {"known_error": "On compounds with a large volume per atom in our tests, it missed measured formation enthalpies by 0.06 eV per atom and volumes by 1.7% on average. Its competing phases and elements may have used any of our builds. Put on one zero, their energies agreed within 0.13 meV per atom in nine of ten, but about one magnetic run in fifty ended in another state."}}, "run_times": {"relaxation_and_ground_state": ["The learned potential PET-MAD, first guess at the structure, which DFT may not use (12 atoms): 11 s on 4 vCPUs (Intel Xeon).", "r²SCAN+rVV10 single point, 2 runs (12 atoms): 13 s (90 k-points, light settings) and 20 s (45 k-points, spin-polarised) on 4 vCPUs (AMD EPYC).", "r²SCAN+rVV10 single point, 2 runs (12 atoms): 8 s (90 k-points, spin-polarised, light settings) and 11 s (240 k-points) on 16 vCPUs (AMD EPYC).", "r²SCAN+rVV10 relaxation, 2 runs (12 atoms): 13 s (108 k-points, 6 steps) and 20 s (240 k-points, 4 steps) on 16 vCPUs (AMD EPYC).", "r²SCAN+rVV10 single point with band energies, 4 runs (12 atoms, 120 k-points): from 7 s (bands at 7 k-points) to 29 s (bands at 361 k-points) on 16 vCPUs (AMD EPYC), summing to 57 s.", "Together these used 32 vCPU-minutes."]}}